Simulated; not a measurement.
{"formula": "WSi2", "space_group": "P6_222", "property": "point defect", "of": {"defect": "Si vacancy"}, "method": {"name": "HSE06 supercell at one k-point, with the atoms held where r²SCAN left them after a search in PBEsol, and corrected for its size", "program": "VASP 6.6.1, with our DFT code for the band gap and the permittivities, and pydefect 0.10.1 for the correction", "known_error": "This sort of defect wasn't checked systematically, but donors' levels deeper than 0.1 eV were 0.3 eV from measured ones on average, and anion vacancies' 0.5 eV."}, "notes": ["Charges from +2 to −4 were calculated, in a supercell of 72 atoms whose images lie 10.3 Å apart. There, at one mean-value k-point, away from Γ, VASP relaxed ten defect structures with PBEsol, and then, with r²SCAN, the best at each charge that the defect held. A relaxation stops, often at its first step in the second functional, once it is predicted to gain under 4 meV more in the first or 8 meV in the second, and that gain is counted. One that runs out of steps may have up to 50 meV left. The size correction (after Kumagai and Oba) uses a static permittivity of 48 to 52 by axis.", "The remaining notes are on the crystal's structure and ground state.", "A real form can lie above another if it is made at high pressure or temperature. DFT can also misrank two forms, as r²SCAN puts rutile above anatase, and hcp Co above bcc.", "In an intermetallic compound, boride, carbide or silicide of a transition metal, the gap in r²SCAN can be too wide as well as too narrow."], "caution": "Some of these results are doubtful; see the notes after them.", "structure": {"cell": {"a": 4.58, "c": 6.609}, "sites": [["W", "3c", 0.5, 0, 0], ["Si", "6i", 0.1636, 0.3272, 0]], "relaxed_in": "r²SCAN", "starting_structure": "a calculated one from the Materials Project"}, "values": {"host_band_gap_eV": 0.44, "stable_charges": null, "transition_levels": [{"charges": "0/-1", "above_valence_band_eV": null, "below_conduction_band_eV": null}, {"charges": "-1/-2", "above_valence_band_eV": null, "below_conduction_band_eV": null}, {"charges": "-2/-3", "above_valence_band_eV": null, "below_conduction_band_eV": null}, {"charges": "-3/-4", "above_valence_band_eV": null, "below_conduction_band_eV": null}]}, "ground_state": {"method": "r²SCAN", "program": "our DFT code", "energy_above_hull_meV_per_atom": 72, "magnetic_order": "none"}, "notes_on_the_results": {"notes": ["VASP then ran HSE06 on one of the defect's structures and on the perfect cell, with the atoms held. Those are the states that were stable in r²SCAN or might become so, and the hybrid hasn't tested any other charge. The valence-band top is the perfect cell's highest level, moved by r²SCAN's step from its k-point to the true top, and the gap of 0.4 eV is HSE06's by our DFT code. These values leave out spin–orbit coupling, which narrows the ground state's gap by 0.02 eV.", "As the Fermi level rises through the gap, the defect's charge seems to go from 0 to −1, then −2, then −3, then −4. (0/−1) isn't settled: at a charge of 0, a further hole may well be held like the one before it, but this method can't show by how much. (−1/−2) isn't settled: at a charge of −1, a further hole may well be held like the one before it, but this method can't show by how much. (−2/−3) isn't settled: at a charge of −2, a further hole may well be held like the one before it, but this method can't show by how much. (−3/−4) isn't settled: at a charge of −3, its hole might trap itself in so polar a crystal, and no distortion that would trap it was calculated. It isn't known whether the defect can turn positive.", "Counting from the valence-band top, the study from r²SCAN's energies, in the same gap, has (0/−1) not settled; (−1/−2) not settled; (−2/−3) not settled; (−3/−4) not settled. Not all of that study's levels are settled.", "At a charge of −4, its 5 nearest Si (at first 2.56 to 2.67 Å away) move about 0.2 Å inwards, and its 5 nearest W (at first 2.58 to 2.67 Å away) move about 0.05 Å outwards.", "The remaining notes are on the crystal's structure and ground state.", "The crystal lies 72 meV per atom above another structure of this formula, a measured one (COD 1532195) in space group I4/mmm."]}, "run_times": {"this_property": ["Our DFT code, r²SCAN single point (9 atoms, 100 k-points): 5 s on 4 vCPUs (AMD EPYC).", "Our DFT code, HSE06 single point with band energies (9 atoms, 144 k-points, bands at 3 k-points): 39 s on 16 vCPUs (AMD EPYC).", "Our DFT code, r²SCAN single point with band energies (9 atoms, 245 k-points, bands at 4 k-points): 7 s on 4 vCPUs (AMD EPYC).", "Our DFT code, r²SCAN DFPT Γ-point phonons, permittivity and Born charges with their ground state (9 atoms, 245 k-points, 700-point k-mesh for the density and further k-points of its own for the field's response): 25 s on 16 vCPUs (AMD EPYC).", "pydefect, finite-size charge corrections, 10 runs: 2 to 3 s each on 4 vCPUs, summing to 22 s.", "Its runs, timed or not, include those on the perfect crystal, and the semilocal search for the defect's structures."]}}